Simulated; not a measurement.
{"series": "Guests put into the same voids of amorphous TaC, in which only the guest changes", "guest": "In", "host": "amorphous TaC", "what": "One extra In atom, put in turn into each cell's roomiest void and the roomiest that lies 4.5 Å or more from that, and the lowest way that was found out of the place in which it comes to rest. That can be the site of a host atom, which it has pushed away. These are single hops, often uphill or with neighbours moving too, and not a path across the film.", "method": "Plane-wave PAW DFT in our DFT code, in neutral cells at the host's own lattice, with a Gaussian smearing of 0.1 eV and no vibrational terms. r²SCAN relaxed the atoms to about 0.025 eV/Å, and ran climbing-image elastic bands to 0.06, at the one k-point (¼, ¼, ¼) and without the program's default test that a top has only one unstable direction. Its energies are single points with a search for lower electronic states, on a shifted 2×2×2 mesh, with a smooth cutoff centred on 510 eV, and are extrapolated to no smearing. PBEsol and RPBE have the same structures, scaled to the host's volume in that functional, with no relaxation or search of their own, so a very low barrier can come out negative. They start from r²SCAN's state, or for a foreign guest from V to Ni afresh, with a moment on it.", "search": "The learned potential PET-MAD-S 1.6 let the guest fall, up to six times, to any lower state that it found within 2 Å or behind a barrier under 0.3 eV. It then pulled it in up to 16 directions until it rested in a well 2 Å or more away, and relaxed up to six of those paths. r²SCAN ran up to four of the lowest. From r²SCAN's start, another learned potential then made bands to up to 32 points around the guest, and r²SCAN ran up to three of the lowest. Where r²SCAN met a lower start, both searches proposed again from there, for up to six rounds in all. r²SCAN's lowest band from the last start that moves the guest 1.8 Å or more is given, with any that ends in a well preferred.", "definitions": "The solution energy is the cell's with the guest, less the host's and that of an atom of the guest's element. Where the host relaxed to a lower state once the guest was taken out, that state is the reference (host_settled_by_eV). The barrier is the path's top over its start, and the top over the element is the sum of those two. Any settling of the glass along the path counts in its top and end. An element's reference is its crystal, relaxed in each functional: body-centred tetragonal In. A rate is (kT/h) exp(−barrier/kT), with that prefactor assumed, for a guest that is already at the start. It ignores the hop back, and so is no rate of diffusion. Neighbours lie within 0.45 Å of the sum of the two covalent radii. Charges and volumes are Bader's, and are null where the program warned of unstable basins at or beside the guest, and for Be, whose charges proved erratic. Moments are Hirshfeld's, and in a host that is otherwise no magnet a small one on the cell alone may be an artefact. atoms_near lists those within 3.6 Å of the guest, by their x, y and z from it in Å. band is at the one k-point, and gives each image's distance of the guest from its start in Å, and its energy in eV. Of the other bands, an unfinished one was usually stopped as too high, so its top is no saddle, and one to no well ends under 0.05 eV below its top. band's_warnings are the program's own codes. estimated_change_at_a_relaxed_volume_eV comes from the pressures and the bulk modulus, and isn't included in any value.", "lab_check": "This missed its check. It rests on three loose measurements of Cu's activation energy, with a mark of 25% on average. The last probably includes the energy of solution, and our mean top over the element is 58% under it. We found no value that we could use for amorphous Ta–N, Ta–Si–N, Ti–Si–N, W–N or a carbide. In 32 scored cases in metallic glasses the same barrier was on average 53% off, and too low in all. So these single hops' barriers and rates shouldn't be taken for those of long-range diffusion. No solution energy was checked.", "known_errors": "Sites differ, so in nitrides and carbides a case's mean solution energy has a standard error of about 0.24 eV (34% of its typical size), and its mean barrier one of 0.23 eV (18%). In other hosts those are 0.16 eV (26%) and 0.18 eV (16%). A missed path leaves a barrier too high, and a missed site leaves a solution energy too high and usually its barrier too low. A settling of the glass that no run exposed counts as binding, and leaves a solution energy too low. The later rounds of the search lowered the first round's top by over 0.1 eV in 161 of 791 voids. In 5% of hops the motion across the top is chiefly the host's, so the barrier of the guest's own step may differ. In 15 cases, a search twice as hard from another seed moved 90 solution energies by a mean of 0.24 eV (31% of their mean size): 22 down and 14 up by over 0.1 eV, and at worst by 2.0. It moved 88 barriers by a mean of 0.29 eV (22% of their mean size): 22 down and 24 up by over 0.1 eV, and at worst by 2.5. It moved those 15 cases' mean barriers by a mean of 0.16 eV (12% of their mean size). Going from the one k-point to the mesh moved 1309 barriers of voids and vacancies by a mean of 0.05 eV (5% of their mean size), and a 3×3×3 mesh then moved 16 voids' barriers by a mean of 0.02 eV (1% of their mean size). VASP's r²SCAN, on the same structures, differed from 23 barriers by a mean of 0.005 eV (0.5% of their mean size). The test of a top's order left 13 voids' barriers unchanged, 12 of them in metallic glasses. Three more, in trial cells of nitrides, gave no comparison, as the repeat found a lower start. No larger cell was tried.", "the_host": {"cells": "3 periodic cells with no surface, chosen from four or five for a low energy and no strong Bragg peak, though so small a cell can be partly ordered or demixed. Learned potentials quenched them from the melt (NEP89, under 1 GPa, at about 800 K/ps; PET-MAD-S 1.6 at about 400 K/ps). The learned PET-MAD-S 1.6 annealed each briefly and kept whichever of 440 or more local disturbances, swaps of unlike atoms among them, lowered it, and r²SCAN relaxed it to about zero stress. Such a glass can still settle further, and a deposited film can be more porous, less pure or crystalline.", "atoms_in_a_cell": {"C": 56, "Ta": 56}, "in_r²SCAN_without_spin": {"density_g_cm3": 13.17, "one_cell's_rough_bulk_modulus_GPa": 240, "states_at_the_Fermi_level_per_eV_and_atom": 0.29, "mean_Bader_charges_e": {"C": -1.66, "Ta": 1.66}}}, "over_the_voids": {"top_over_the_element_eV": {"count": 6, "mean": {"r²SCAN": 2.96, "PBEsol": 2.42, "RPBE": 2.95}, "r²SCAN's_range": [1.11, 4.19], "r²SCAN's_standard_error": 0.47, "methods'_agreement_beyond_0.05_eV": {"on_each_member's_sign": {"agree": 6, "disagree": 0}, "on_each_pair's_order": {"agree": 12, "disagree": 3}}}}, "voids": [{"cell": 1, "doubts": ["Some of these results are doubtful; see the notes after them."], "top_over_the_element_eV": {"r²SCAN": 2.61, "PBEsol": 2.07, "RPBE": 2.63}, "host_settled_by_eV": {"r²SCAN": 0.58}, "in_r²SCAN": {"start's_distance_from_the_void_Å": 0.2, "at_the_start": {"neighbours": {"C": {"count": 2, "shortest_Å": 2.27, "mean_Å": 2.44}, "Ta": {"count": 7, "shortest_Å": 2.76, "mean_Å": 2.92}}, "charge_e": 0.22, "volume_Å³": 18.1, "moment_μB": 0.0, "atoms_near": "C -0.53 -1.23 1.83; C 0.98 1.87 1.54; C 2.35 -1.02 -0.81; Ta -1.64 0.93 -2.02; Ta 2.65 0.92 0.30; Ta 1.49 0.13 -2.40; Ta -2.54 -0.36 1.23; C 1.72 2.00 -1.23; Ta 1.26 0.09 2.67; Ta -1.18 -2.72 0.18; Ta 0.30 3.27 0.12; C -1.14 2.84 -1.44; C -3.35 0.67 -0.45; Ta -0.81 -1.90 -2.93"}, "host_atoms_displaced_over_1_Å_at_the_start": {"C": 3}, "rise_in_the_cell's_pressure_on_insertion_GPa": 1.38, "estimated_change_at_a_relaxed_volume_eV": {"solution_energy": -0.02, "barrier": -0.04}, "at_the_top": {"neighbours": {"C": {"count": 3, "shortest_Å": 2.25, "mean_Å": 2.43}, "Ta": {"count": 9, "shortest_Å": 2.77, "mean_Å": 3.01}}, "charge_e": 0.31, "volume_Å³": 17.5, "moment_μB": 0.0, "atoms_near": "C 1.33 1.30 1.27; C -0.22 -1.75 1.73; C -1.47 -1.69 -1.27; Ta -2.26 -1.36 0.86; Ta -1.28 0.27 -2.46; Ta 0.63 2.76 -0.18; C 2.00 1.37 -1.52; Ta -0.05 -2.90 -0.14; Ta 2.93 0.26 0.01; C -0.87 2.23 -1.75; Ta 1.63 -0.50 2.45; Ta 1.66 -0.52 -2.57; C 2.55 -1.66 -1.04; Ta -0.29 1.84 2.65; Ta -2.48 2.53 -0.38; C -1.08 3.27 1.03"}, "moving_most_across_the_top": "Ta, 2.9 Å from the guest", "at_the_end": {"neighbours": {"C": {"count": 1, "shortest_Å": 2.35, "mean_Å": 2.35}, "Ta": {"count": 9, "shortest_Å": 2.84, "mean_Å": 3.2}}, "charge_e": 0.21, "volume_Å³": 20.7, "moment_μB": 0.0}, "jump_Å": 2.5, "neighbours_left_behind": 6, "other_atoms_that_moved_over_1_Å": ["C 2.4", "Ta 2.2", "Ta 2.2", "C 1.2", "C 1.1"], "band": [[0.0, 0.0], [0.1, 0.38], [0.2, 1.07], [0.8, 1.83], [1.6, 1.55], [1.9, 1.09], [2.5, 0.35]], "band's_warnings": ["neb_end_point"], "other_bands'_tops_eV": ["3.51 (unfinished)", "6.20 (unfinished)"], "proposed_paths_that_gave_no_band": 1, "moved_with_spin": false, "rise_in_the_cell's_pressure_from_start_to_top_GPa": 0.76}, "notes_on_the_results": {"doubts": ["The host settled by 0.6 eV around this guest, so its cell is no longer quite the one that other guests met."]}}, {"cell": 1, "doubts": ["Some of these results are doubtful; see the notes after them."], "top_over_the_element_eV": {"r²SCAN": 1.11, "PBEsol": 0.68, "RPBE": 1.24}, "host_settled_by_eV": {"r²SCAN": 2.03}, "in_r²SCAN": {"start's_distance_from_the_void_Å": 0.3, "at_the_start": {"neighbours": {"C": {"count": 2, "shortest_Å": 2.32, "mean_Å": 2.45}, "Ta": {"count": 10, "shortest_Å": 2.68, "mean_Å": 3.14}}, "charge_e": 0.44, "volume_Å³": 17.3, "moment_μB": 0.0, "atoms_near": "C 0.96 1.39 1.59; C 0.31 -1.76 1.86; Ta -2.64 -0.08 0.47; C 2.37 -0.80 -1.06; Ta 2.60 0.79 0.30; C 1.60 2.12 -1.23; Ta -1.74 1.24 -2.15; Ta 1.35 0.44 -2.68; C 0.44 -2.89 -0.84; Ta -0.81 -1.82 -2.37; C -2.48 1.93 -0.27; Ta 1.98 -2.38 0.70; Ta 1.57 -0.30 2.90; Ta -1.19 -3.03 0.70; C -2.46 -2.17 -0.76; Ta -0.60 1.61 3.05; Ta -1.32 -1.13 3.09; C -2.58 0.65 2.41"}, "host_atoms_displaced_over_1_Å_at_the_start": {"C": 3, "Ta": 1}, "rise_in_the_cell's_pressure_on_insertion_GPa": 1.32, "estimated_change_at_a_relaxed_volume_eV": {"solution_energy": 0.03, "barrier": 0.0}, "at_the_top": {"neighbours": {"C": {"count": 3, "shortest_Å": 2.19, "mean_Å": 2.29}, "Ta": {"count": 9, "shortest_Å": 2.81, "mean_Å": 3.12}}, "charge_e": 0.65, "volume_Å³": 17.2, "moment_μB": 0.0, "atoms_near": "C 1.40 -0.48 1.61; C -2.26 0.03 -0.45; C 1.98 0.22 -1.30; Ta -1.41 -0.66 -2.34; Ta 2.28 1.86 0.12; Ta -0.24 -0.14 2.95; Ta -2.17 -2.02 0.23; C 0.73 2.76 -0.88; Ta 2.88 -1.19 0.18; Ta -1.96 2.18 -1.26; Ta -0.36 3.03 1.15; C -2.10 -1.18 2.19; Ta 1.04 1.61 -2.70; Ta -3.06 0.73 1.47; C -1.14 1.27 -3.12; Ta 1.69 -1.49 -2.77; C 1.55 2.46 2.09"}, "moving_most_across_the_top": "C, 3.0 Å from the guest", "at_the_end": {"neighbours": {"C": {"count": 3, "shortest_Å": 2.25, "mean_Å": 2.33}, "Ta": {"count": 9, "shortest_Å": 2.84, "mean_Å": 3.07}}, "charge_e": 0.49, "volume_Å³": 17.3, "moment_μB": 0.0}, "jump_Å": 2.21, "neighbours_left_behind": 7, "other_atoms_that_moved_over_1_Å": ["C 1.4"], "band": [[0.0, 0.0], [0.1, 0.03], [0.1, 0.03], [0.8, 0.2], [1.4, 0.29], [1.8, 0.47], [1.9, 0.81], [2.0, 0.31], [2.2, -0.08]], "other_bands'_tops_eV": ["9.08 (unfinished)"], "moved_with_spin": false, "rise_in_the_cell's_pressure_from_start_to_top_GPa": 0.28}, "notes_on_the_results": {"doubts": ["The motion across the top is chiefly that of other atoms, so the barrier of the hopping atom's own step may differ.", "The host settled by 2.0 eV around this guest, so its cell is no longer quite the one that other guests met."]}}, {"cell": 2, "top_over_the_element_eV": {"r²SCAN": 4.19, "PBEsol": 3.62, "RPBE": 4.0}, "in_r²SCAN": {"start's_distance_from_the_void_Å": 0.6, "at_the_start": {"neighbours": {"C": {"count": 3, "shortest_Å": 2.31, "mean_Å": 2.37}, "Ta": {"count": 10, "shortest_Å": 2.67, "mean_Å": 2.99}}, "charge_e": 0.39, "volume_Å³": 15.5, "moment_μB": 0.0, "atoms_near": "C -0.60 0.33 -2.20; C -0.31 -2.15 -0.98; C -0.62 -0.60 2.25; Ta 0.60 1.35 2.23; Ta 0.77 2.05 -1.62; Ta -1.17 -2.32 0.96; Ta 1.15 -1.08 -2.35; C -2.75 -0.98 0.24; Ta -2.31 0.74 1.74; Ta 2.97 0.09 0.28; Ta -2.07 -1.27 -1.74; C 2.45 0.58 -1.74; C 1.03 2.83 0.53; Ta 1.25 -1.65 2.36; Ta 1.52 -2.95 -0.32; C -2.72 2.07 -0.06; C 2.40 0.18 2.51; Ta -2.12 1.83 -2.14; Ta -1.13 3.38 0.28"}, "host_atoms_displaced_over_1_Å_at_the_start": {"C": 2}, "rise_in_the_cell's_pressure_on_insertion_GPa": 0.89, "estimated_change_at_a_relaxed_volume_eV": {"solution_energy": -0.01, "barrier": -0.37}, "at_the_top": {"neighbours": {"C": {"count": 1, "shortest_Å": 2.14, "mean_Å": 2.14}, "Ta": {"count": 7, "shortest_Å": 2.6, "mean_Å": 2.96}}, "charge_e": -0.04, "volume_Å³": 20.5, "moment_μB": 0.0, "atoms_near": "C -0.48 1.53 -1.43; Ta -0.92 -1.13 2.15; C 1.23 -1.82 1.56; Ta -0.28 -0.13 -2.77; Ta 1.94 -1.92 -0.70; C 0.72 2.12 -1.83; Ta 2.26 -0.05 1.84; Ta -2.38 1.62 -0.69; Ta 0.01 2.05 2.36; C 3.15 -0.10 -0.07; C 1.33 2.73 0.86; C -1.68 -2.72 1.11; C 1.43 -1.36 -2.76; C -1.66 2.88 1.14; Ta -0.27 3.51 -0.39"}, "moving_most_across_the_top": "the guest", "at_the_end": {"neighbours": {"C": {"count": 4, "shortest_Å": 2.15, "mean_Å": 2.45}, "Ta": {"count": 8, "shortest_Å": 2.68, "mean_Å": 2.94}}, "charge_e": 0.14, "volume_Å³": 18.0, "moment_μB": 0.0}, "jump_Å": 3.18, "neighbours_left_behind": 10, "other_atoms_that_moved_over_1_Å": ["C 1.4", "C 1.3"], "band": [[0.0, 0.0], [0.1, 0.36], [0.2, 0.24], [0.3, 0.15], [0.5, 0.63], [1.3, 0.87], [1.6, 0.83], [2.0, 1.0], [2.4, 1.09], [2.8, 0.91], [3.2, 0.65]], "other_bands'_tops_eV": ["1.09", "2.23", "1.81 (unfinished)", "1.81 (unfinished)", "2.15 (unfinished)", "2.23 (unfinished)"], "moved_with_spin": false, "rise_in_the_cell's_pressure_from_start_to_top_GPa": 3.79}}, {"cell": 2, "top_over_the_element_eV": {"r²SCAN": 2.7, "PBEsol": 2.26, "RPBE": 2.76}, "in_r²SCAN": {"start's_distance_from_the_void_Å": 2.6, "at_the_start": {"neighbours": {"C": {"count": 3, "shortest_Å": 2.14, "mean_Å": 2.38}, "Ta": {"count": 9, "shortest_Å": 2.79, "mean_Å": 3.03}}, "charge_e": 0.57, "volume_Å³": 16.4, "moment_μB": 0.0, "atoms_near": "C -0.81 1.15 -1.61; C -2.32 -0.25 0.84; C 0.77 2.17 1.01; C 2.54 -0.66 0.30; Ta -1.21 -1.48 2.03; Ta 1.33 -2.50 -0.34; Ta 1.69 -0.62 2.25; Ta -1.06 -0.65 -2.63; Ta 2.45 1.77 -0.14; Ta -0.45 1.59 2.58; C 0.70 -1.87 -2.32; Ta -0.79 2.96 -0.51; Ta -2.97 0.96 -0.67; C 0.76 -2.47 1.88; Ta 1.04 1.48 -2.93; C -2.10 2.42 1.27"}, "host_atoms_displaced_over_1_Å_at_the_start": {"C": 1}, "rise_in_the_cell's_pressure_on_insertion_GPa": 4.1, "estimated_change_at_a_relaxed_volume_eV": {"solution_energy": -0.29, "barrier": 0.1}, "at_the_top": {"neighbours": {"C": {"count": 2, "shortest_Å": 2.22, "mean_Å": 2.27}, "Ta": {"count": 8, "shortest_Å": 2.79, "mean_Å": 2.98}}, "charge_e": 0.44, "volume_Å³": 17.4, "moment_μB": 0.0, "atoms_near": "C -0.41 1.43 -1.64; C -1.96 0.23 1.21; C 1.11 2.31 0.97; Ta -0.66 -0.39 -2.68; Ta 1.65 -2.19 -0.50; Ta 2.02 -0.23 1.99; Ta -1.02 -1.27 2.33; C 2.84 -0.40 0.05; Ta -2.53 1.24 -0.57; C 1.01 -2.10 1.83; Ta -0.27 1.77 2.49; C 1.12 -1.63 -2.55; Ta -0.35 3.18 -0.49; Ta 2.78 1.95 -0.21; C -1.79 2.83 1.23"}, "moving_most_across_the_top": "C, 3.8 Å from the guest", "at_the_end": {"neighbours": {"C": {"count": 3, "shortest_Å": 2.28, "mean_Å": 2.42}, "Ta": {"count": 8, "shortest_Å": 2.71, "mean_Å": 3.06}}, "charge_e": 0.45, "volume_Å³": 18.0, "moment_μB": 0.0}, "jump_Å": 1.88, "neighbours_left_behind": 6, "other_atoms_that_moved_over_1_Å": ["C 2.0"], "band": [[0.0, 0.0], [0.1, 0.1], [0.1, 0.27], [0.1, 0.43], [0.2, 0.45], [0.5, 0.51], [0.6, 0.09], [0.8, -0.54], [1.4, -0.62], [1.9, -0.61]], "other_bands'_tops_eV": ["1.52", "1.53 (unfinished)", "4.24 (unfinished)", "8.22 (unfinished)"], "moved_with_spin": false, "rise_in_the_cell's_pressure_from_start_to_top_GPa": -0.81}}, {"cell": 3, "top_over_the_element_eV": {"r²SCAN": 3.0, "PBEsol": 1.91, "RPBE": 2.8}, "in_r²SCAN": {"start's_distance_from_the_void_Å": 0.7, "at_the_start": {"neighbours": {"C": {"count": 2, "shortest_Å": 2.47, "mean_Å": 2.51}, "Ta": {"count": 7, "shortest_Å": 2.92, "mean_Å": 3.2}}, "charge_e": 0.3, "volume_Å³": 20.8, "moment_μB": 0.0, "atoms_near": "C 2.41 0.46 -0.30; C -1.72 1.76 0.70; Ta -0.53 0.90 -2.73; Ta -0.19 2.12 2.14; C -2.35 -1.37 1.39; C 1.54 -1.75 1.98; Ta -1.37 -2.05 -1.83; C -0.54 0.21 3.16; Ta 2.24 -0.64 -2.23; Ta -0.56 -2.07 2.47; C -2.81 -1.75 0.05; Ta 2.10 2.16 -1.59; C 1.13 3.25 0.28; Ta 1.24 -3.23 0.39; Ta 3.29 -1.04 0.93; Ta -2.60 0.54 2.41"}, "host_atoms_displaced_over_1_Å_at_the_start": {"C": 4, "Ta": 2}, "rise_in_the_cell's_pressure_on_insertion_GPa": 0.74, "estimated_change_at_a_relaxed_volume_eV": {"solution_energy": -0.01, "barrier": -0.1}, "at_the_top": {"neighbours": {"C": {"count": 2, "shortest_Å": 2.22, "mean_Å": 2.25}, "Ta": {"count": 6, "shortest_Å": 2.78, "mean_Å": 3.04}}, "charge_e": 0.46, "volume_Å³": 18.6, "moment_μB": 0.0, "atoms_near": "C -0.16 -0.64 -2.12; C -0.29 1.81 -1.36; C 0.10 0.88 -2.49; C 1.42 -2.25 0.60; Ta 1.77 -0.72 2.02; Ta -0.52 2.33 1.60; C -1.71 -1.81 1.44; Ta -2.97 -0.27 0.54; Ta 0.57 -2.69 -1.27; Ta -1.12 -0.34 2.85; C 0.61 0.97 2.95; C 1.55 1.78 2.21; Ta -2.13 1.20 -2.46; C 0.30 3.52 -0.23; C -2.48 1.28 2.18"}, "moving_most_across_the_top": "the guest", "at_the_end": {"neighbours": {"C": {"count": 3, "shortest_Å": 2.14, "mean_Å": 2.38}, "Ta": {"count": 8, "shortest_Å": 2.76, "mean_Å": 3.11}}, "charge_e": 0.47, "volume_Å³": 17.7, "moment_μB": 0.0}, "jump_Å": 3.12, "neighbours_left_behind": 8, "other_atoms_that_moved_over_1_Å": ["C 2.5", "C 2.1", "C 1.5", "Ta 1.2"], "band": [[0.0, 0.0], [0.1, 0.49], [0.1, -0.01], [0.2, 0.49], [0.2, 1.54], [0.3, 2.58], [0.9, 3.34], [2.1, 3.69], [2.7, 3.92], [2.9, 2.86], [3.1, 2.73]], "band's_warnings": ["neb_end_point"], "other_bands'_tops_eV": ["5.07 (unfinished)"], "moved_with_spin": false, "rise_in_the_cell's_pressure_from_start_to_top_GPa": 1.66}}, {"cell": 3, "top_over_the_element_eV": {"r²SCAN": 4.13, "PBEsol": 3.99, "RPBE": 4.28}, "in_r²SCAN": {"start's_distance_from_the_void_Å": 0.8, "at_the_start": {"neighbours": {"C": {"count": 2, "shortest_Å": 2.22, "mean_Å": 2.24}, "Ta": {"count": 8, "shortest_Å": 2.78, "mean_Å": 3.02}}, "charge_e": 0.43, "volume_Å³": 16.1, "moment_μB": 0.0, "atoms_near": "C 1.92 -0.71 -0.86; C -1.35 0.09 -1.81; C -1.07 -2.43 -0.07; C 1.64 1.50 1.63; C 1.90 0.14 -2.03; Ta 1.19 -2.52 0.10; Ta -2.38 1.45 -0.46; Ta -1.96 -1.26 1.67; Ta 0.35 2.83 0.54; Ta -0.19 0.95 2.74; Ta 0.65 1.84 -2.44; C -1.54 2.40 1.44; Ta 3.07 1.19 -0.45; C -0.66 -3.03 1.26; Ta -2.66 -1.55 -1.47; C -0.95 3.01 -1.39"}, "host_atoms_displaced_over_1_Å_at_the_start": {"C": 1}, "rise_in_the_cell's_pressure_on_insertion_GPa": 2.33, "estimated_change_at_a_relaxed_volume_eV": {"solution_energy": -0.11, "barrier": -0.17}, "at_the_top": {"neighbours": {"C": {"count": 4, "shortest_Å": 2.06, "mean_Å": 2.26}, "Ta": {"count": 7, "shortest_Å": 2.63, "mean_Å": 2.97}}, "charge_e": 0.73, "volume_Å³": 15.6, "moment_μB": 0.0, "atoms_near": "C -1.77 0.98 -0.41; C 2.09 0.09 0.75; C 2.00 0.97 -0.44; C -1.15 -1.63 1.47; Ta 1.13 -1.67 1.68; Ta -1.35 0.86 -2.34; Ta -0.25 -2.83 -0.60; Ta 0.67 2.69 -0.95; Ta -2.82 -0.85 0.04; Ta 2.62 -1.17 -1.15; C 0.22 0.01 -3.17; C -2.04 -2.22 -1.55; C 1.05 -2.31 -2.30; Ta -2.44 2.22 1.10"}, "moving_most_across_the_top": "the guest", "at_the_end": {"neighbours": {"C": {"count": 5, "shortest_Å": 2.12, "mean_Å": 2.35}, "Ta": {"count": 7, "shortest_Å": 2.64, "mean_Å": 2.94}}, "charge_e": 0.82, "volume_Å³": 13.4, "moment_μB": 0.0}, "jump_Å": 2.63, "neighbours_left_behind": 5, "other_atoms_that_moved_over_1_Å": [], "band": [[0.0, 0.0], [0.1, 0.5], [0.0, 0.19], [0.7, 1.4], [1.7, 2.59], [2.2, 2.33], [2.6, 2.03]], "other_bands'_tops_eV": ["3.03 (unfinished)", "3.35 (unfinished)", "4.06 (unfinished)", "4.09 (unfinished)", "5.93 (unfinished)"], "moved_with_spin": false, "rise_in_the_cell's_pressure_from_start_to_top_GPa": 1.51}}], "run_times": ["a search for paths on the learned potential PET-MAD-S 1.6 (113 atoms): 5,187 s on 16 vCPUs (AMD EPYC).", "r²SCAN relaxations and elastic bands in our DFT code, for a guest in a void, 17 runs (113 atoms): 19 to 117 s each on one H100.", "searches for saddles and their ends with a learned potential, and not DFT, 8 runs (113 atoms): 14 to 139 s each on one shared H100.", "searches for lower electronic states, and single points in r²SCAN, PBEsol and RPBE, in our DFT code, 9 runs (112 to 113 atoms): 33 to 114 s each on one H100.", "a search for paths on the learned potential PET-MAD-S 1.6, 4 runs (113 atoms): 1,739 to 2,581 s each on 4 vCPUs (AMD EPYC).", "r²SCAN relaxation of an element's crystal in our DFT code (1 atoms): 19 s on 8 vCPUs (AMD EPYC).", "PBEsol relaxation of an element's crystal in our DFT code (1 atoms): 16 s on 8 vCPUs (AMD EPYC).", "RPBE relaxation of an element's crystal in our DFT code (1 atoms): 20 s on 8 vCPUs (AMD EPYC).", "searches for lower electronic states, and single points in r²SCAN, PBEsol and RPBE, in our DFT code, 2 runs (112 atoms): 33 to 38 s each on one H200."]}